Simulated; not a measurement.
{"formula": "Co7Ni", "space_group": "Fm-3m", "property": "optical response and colour of a metal", "method": {"name": "r²SCAN", "program": "dft", "known_error": "In our tests on 21 metals, its reflectance near 633 nm missed the measured one by 4 percentage points in the median, but by 19 to 28 in copper, TiN and AuAl₂, and in an earlier test by 38 in VN."}, "notes": ["The spectrum is that of independent particles, without local fields or spin–orbit coupling. The free electrons' damping isn't calculated, but taken as 0.1 eV. The transitions between bands are smeared by 0.1 eV, and their lifetimes, which would smooth peaks and dips, are left out.", "A reflectance is a flat surface's at normal incidence, and the colour is that of its mirror reflection in daylight. They and ε are means over polarisations. The film is free-standing and has that mean ε, and the sunlight is AM1.5G. The sphere is far smaller than the wavelength, and a value for a range is a mean over photon energy. The dip is the lowest clear local minimum from 390 to 750 nm, and its place is only rough.", "These are the figures of the magnetic order that is given, and can change much with that order. The plasma energy and colour can be far off if the moments are false.", "The lowest plasmon is taken as the first energy at which ε₁ rises through zero with an ε₂ under 2, or under 5 if that zero is sharp. The strongest peak of energy loss can lie far higher. Over 8 eV ε₁ often grazes zero, so the plasmon can be many eV wide, and another zero could have counted. Its energy hasn't been tested against measurement.", "The remaining notes are on the crystal's structure and ground state.", "r²SCAN puts the magnetic metals Cr, Fe and Co too low in energy beside many of their compounds, so one that has been made can seem unstable, most of all where that element is among its competing phases.", "r²SCAN can give a metal moments that are too large, or that the real one lacks, and can choose the wrong order."], "values": {"unscreened_plasma_energy_of_free_electrons_eV": 7.05, "lowest_plasmon_eV": 12.18, "interband_onset_eV": null, "reflectance_percent": {"450 nm": 57, "550 nm": 62, "633 nm": 64, "650 nm": 64}, "permittivity_at_633_nm": {"ε1": -9.5, "ε2": 20}, "dip_in_reflectance": {"wavelength_nm": 470, "reflectance_percent": 56}, "interband_ε2": {"0.5 eV": 75, "0.75 eV": 45, "1 eV": 30, "1.25 eV": 24, "1.5 eV": 18, "2 eV": 19, "3 eV": 19, "5 eV": 3.9}, "plasmonic_quality_−ε1/ε2_at_633_nm": 0.47, "colour_CIELAB": {"L*": 83, "a*": 2, "b*": 5, "C*": 5}, "sunlight_absorbed_by_an_opaque_piece_percent": 28, "daylight_through_a_10_nm_film_percent": 23, "absorption_of_a_small_sphere_in_water_um2_per_um3": {"400 to 700 nm": 14, "700 to 1350 nm": 3.6}, "mean_interband_ε2_from_800_to_2500_nm": 36}, "structure": {"cell": {"a": 7.009}, "sites": [["Co", "4a", 0, 0, 0], ["Co", "24d", 0, 0.25, 0.25], ["Ni", "4b", 0.5, 0.5, 0.5]], "relaxed_in": "r²SCAN", "starting_structure": "a calculated one from the Alexandria database"}, "ground_state": {"method": "r²SCAN", "program": "dft", "energy_above_hull_meV_per_atom": 17, "magnetic_order": "ferromagnetic"}, "notes_on_the_results": {"notes": ["With the transitions between bands, the lowest plasmon lies at 12.18 eV, where the mean ε₁ rises through zero and ε₂, with the free electrons' part, is 1.7.", "Up to 8 eV, the mean ε₂ of the transitions between bands has a local peak of 6.0 at 7.2 eV. It is already over 1 at 0.3 eV, the lowest energy that is looked at, so no onset is given. A clear window, in which it stays under 1 just above the plasmon, is looked for only where the plasmon lies under 5 eV.", "The absorption of a small sphere of it in water has no strong, clear peak between 0.5 and 5 eV, but rises to 132 μm² per μm³ by 5 eV. The sphere's plasmon needs ε₁ near −3.5 and a small ε₂."]}, "run_times": {"this_property": ["r²SCAN single point with independent-particle optics (8 atoms, 1,024 k-points, 70 empty bands, spin-polarised): 24 min on 4 vCPUs (AMD EPYC)."]}}